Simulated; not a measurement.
{"material": "amorphous La₀.₈Ti₀.₂O₁.₆ on InGaAs₂", "family": "amorphous insulators on silicon, germanium and other cubic channels", "design": {"channel": "InGaAs2", "host": "La", "guest": "Ti", "share": 0.2, "nitrogen": 0}, "what": "one periodic stack of amorphous La₀.₈Ti₀.₂O₁.₆ and InGaAs₂(001), with two interfaces", "formula": "Ga24In24La40Ti10As40O92", "method": "A stack is periodic, with two abrupt interfaces on InGaAs₂(001), and has no native oxide, interlayer, hydrogen or fixed charge. Both of the channel's faces end in Ga and In. The insulator has just enough extra anions to take the electrons of the faces' cut bonds. The channel is an unstrained, ordered cell of eight atoms, and not a random alloy. The insulator was melted and quenched between the faces by the learned potential PET-MAD, with every mass set to 25 u, under restraints that keep the channel whole, its back bonds free of anions, the anions apart and the film unpolarised. Then r²SCAN relaxed it for up to about eight steps at one k-point, with the channel's inner planes held, and lined up the two sides by the potentials at their atoms. The insulator's edges are medians over 6 cells of the glass alone, which PET-MAD quenched and r²SCAN relaxed. They are from PBE0 with 1/ε∞ of exact exchange, in one snapshot of PET-MAD's zero-point and 300 K vibrations. The channel's edges are HSE06's at r²SCAN's lattice, with the valence edge raised as spin–orbit coupling raises r²SCAN's. The code is our DFT code, but for the channel's lattice and spin–orbit shift and the glass's ε∞, which are VASP's.", "check_against_measurements": {"summary": "This method failed its check, against internal photoemission from one group on 12 channels and photoemission from seven groups on silicon. Between channels, a change in the insulator's conduction edge over the channel's valence edge was 0.68 eV off (root mean square), where 0.5 was allowed and predicting no change gives 0.70. A change of insulator was 0.69 eV off for electrons, against 0.64, and 0.87 for holes, against 0.92. Without silica, both were about twice as far off as predicting no change. Against internal photoemission, the conduction edges of insulators other than silica lay 0.5 eV too low on silicon, on average, and 0.5 eV too high on germanium. Barriers for holes were 0.7 eV too high on average, and Al₂O₃'s and HfO₂'s on silicon 0.9 to 2.3 eV too high. Nine of the alloy channels weren't compared, SiGe among them. The channel's gap, which the barrier for electrons subtracts, is unchecked, as are the density, the permittivity and the bonds.", "properties": {}}, "caveats": ["The potential feels no long-range field, and it sets where the ions near the interface end up, and so the interface's dipole. Melting eight pairs again in r²SCAN moved their mean barriers by up to 0.7 eV, and the standard errors leave that out.", "A stack has a gap if r²SCAN gives it over 0.3 eV at its one k-point. The others are averaged in, and the mean is unsound if they are the majority.", "By our own rule, a cell is partly crystallised if its cations' strongest Bragg peak is over half a perfect crystal's. Glassy ones have 0.15 to 0.4 of it, and some lie between.", "The hybrid's gaps of these glasses can miss those of real films by about 2 eV either way. Silica's is 9.9 eV against a measured 8.9 (Afanas'ev and Stesmans, 2000)."], "this_stack": {"electron_barrier_ev": 2.802, "hole_barrier_ev": 2.131, "r2scan_gap_at_one_k_point_ev": 1.571}, "mean_of_all_stacks": {"electron_barrier_ev": 2.928, "hole_barrier_ev": 2.005, "percent_with_a_gap": 100.0}, "partly_crystallised": false, "strongest_bragg_peak_of_the_cations": 0.342, "mean_atom_of_the_channel_faces": {"bonds_to_insulator_anions": 2.062, "bonds_to_insulator_cations": 0.062, "bonds_along_the_face": 0.0, "share_with_under_four_bonds": 0.0}, "largest_force_left_ev_angstrom": 0.449, "quench_ps": 13.8, "structure_from_learned_potential": {"lattice_angstrom": [[11.782, 0.0, 0.0], [0.0, 11.782, 0.0], [0.0, 0.0, 34.364]], "sites_fractional": [["Ga", 0.9915, 0.0156, 0.4216], ["In", 0.2107, 0.2069, 0.4282], ["Ga", 0.986, 0.4878, 0.4274], ["In", 0.2897, 0.792, 0.4255], ["Ga", 0.5014, 0.9869, 0.4289], ["In", 0.7642, 0.2767, 0.4332], ["Ga", 0.5436, 0.549, 0.4297], ["In", 0.7705, 0.7743, 0.4316], ["As", 0.1173, 0.3726, 0.3858], ["As", 0.3852, 0.1239, 0.39], ["As", 0.1223, 0.883, 0.3856], ["As", 0.3953, 0.6351, 0.3843], ["As", 0.6143, 0.3838, 0.3907], ["As", 0.8746, 0.1426, 0.384], ["As", 0.6234, 0.8753, 0.3856], ["As", 0.8888, 0.6317, 0.387], ["Ga", 0.0004, 0.2545, 0.3413], ["In", 0.256, 0.0047, 0.3419], ["Ga", 0.0055, 0.7513, 0.3432], ["In", 0.2538, 0.5041, 0.3428], ["Ga", 0.5, 0.2535, 0.3451], ["In", 0.7513, 0.0034, 0.3424], ["Ga", 0.5067, 0.7551, 0.341], ["In", 0.7519, 0.503, 0.3441], ["As", 0.1151, 0.125, 0.3], ["As", 0.385, 0.375, 0.3], ["As", 0.1151, 0.625, 0.3], ["As", 0.385, 0.875, 0.3], ["As", 0.6151, 0.125, 0.3], ["As", 0.885, 0.375, 0.3], ["As", 0.6151, 0.625, 0.3], ["As", 0.885, 0.875, 0.3], ["Ga", 0.0, 0.0, 0.2571], ["In", 0.25, 0.25, 0.2571], ["Ga", 0.0, 0.5, 0.2571], ["In", 0.25, 0.75, 0.2571], ["Ga", 0.5, 0.0, 0.2571], ["In", 0.75, 0.25, 0.2571], ["Ga", 0.5, 0.5, 0.2571], ["In", 0.75, 0.75, 0.2571], ["As", 0.1151, 0.375, 0.2143], ["As", 0.385, 0.125, 0.2143], ["As", 0.1151, 0.875, 0.2143], ["As", 0.385, 0.625, 0.2143], ["As", 0.6151, 0.375, 0.2143], ["As", 0.885, 0.125, 0.2143], ["As", 0.6151, 0.875, 0.2143], ["As", 0.885, 0.625, 0.2143], ["Ga", 0.0, 0.25, 0.1714], ["In", 0.25, 0.0, 0.1714], ["Ga", 0.0, 0.75, 0.1714], ["In", 0.25, 0.5, 0.1714], ["Ga", 0.5, 0.25, 0.1714], ["In", 0.75, 0.0, 0.1714], ["Ga", 0.5, 0.75, 0.1714], ["In", 0.75, 0.5, 0.1714], ["As", 0.1151, 0.125, 0.1286], ["As", 0.385, 0.375, 0.1286], ["As", 0.1151, 0.625, 0.1286], ["As", 0.385, 0.875, 0.1286], ["As", 0.6151, 0.125, 0.1286], ["As", 0.885, 0.375, 0.1286], ["As", 0.6151, 0.625, 0.1286], ["As", 0.885, 0.875, 0.1286], ["Ga", 0.9968, 0.0025, 0.0858], ["In", 0.2537, 0.2511, 0.084], ["Ga", 0.0017, 0.4951, 0.0851], ["In", 0.2538, 0.7492, 0.0867], ["Ga", 0.497, 0.0001, 0.087], ["In", 0.7536, 0.2478, 0.0843], ["Ga", 0.4961, 0.5003, 0.0865], ["In", 0.7575, 0.7437, 0.0862], ["As", 0.1215, 0.3795, 0.0389], ["As", 0.3916, 0.1233, 0.0402], ["As", 0.12, 0.8789, 0.0462], ["As", 0.3841, 0.6256, 0.0418], ["As", 0.6043, 0.3703, 0.0447], ["As", 0.8881, 0.1235, 0.0388], ["As", 0.6128, 0.8687, 0.0473], ["As", 0.8865, 0.6157, 0.0405], ["Ga", 0.0226, 0.2411, 0.9961], ["In", 0.2289, 0.0234, 0.0029], ["Ga", 0.0172, 0.7458, 0.0051], ["In", 0.23, 0.5352, 0.9963], ["Ga", 0.5188, 0.2335, 0.9965], ["In", 0.7204, 0.0074, 0.0045], ["Ga", 0.522, 0.7349, 0.0026], ["In", 0.7204, 0.5095, 0.0038], ["Ti", 0.7243, 0.178, 0.7021], ["La", 0.9138, 0.4909, 0.9274], ["O", 0.8486, 0.4807, 0.7882], ["O", 0.909, 0.0517, 0.922], ["La", 0.0161, 0.2704, 0.5006], ["O", 0.648, 0.1552, 0.9807], ["La", 0.2244, 0.3771, 0.8975], ["O", 0.0857, 0.3794, 0.5517], ["O", 0.7111, 0.6569, 0.7458], ["La", 0.2606, 0.5148, 0.4643], ["O", 0.4106, 0.3948, 0.8762], ["La", 0.1347, 0.5738, 0.5559], ["O", 0.9091, 0.8993, 0.4421], ["O", 0.551, 0.6114, 0.8852], ["O", 0.2467, 0.181, 0.8855], ["O", 0.6615, 0.6281, 0.4531], ["La", 0.0414, 0.1388, 0.6947], ["O", 0.3593, 0.7984, 0.8888], ["O", 0.6084, 0.8643, 0.8365], ["La", 0.7773, 0.2178, 0.9329], ["O", 0.0509, 0.7064, 0.8085], ["La", 0.5239, 0.9461, 0.6963], ["O", 0.7219, 0.9314, 0.9489], ["O", 0.6153, 0.1055, 0.5548], ["O", 0.2112, 0.9712, 0.6279], ["La", 0.9587, 0.8418, 0.8454], ["La", 0.6229, 0.3963, 0.6511], ["La", 0.8445, 0.5715, 0.6099], ["O", 0.0025, 0.3296, 0.6911], ["La", 0.8665, 0.9173, 0.656], ["O", 0.1231, 0.1396, 0.9742], ["O", 0.1083, 0.6543, 0.9743], ["Ti", 0.2315, 0.9205, 0.6761], ["La", 0.1902, 0.6943, 0.9084], ["O", 0.0445, 0.5204, 0.6195], ["La", 0.4365, 0.5481, 0.8305], ["O", 0.8804, 0.4014, 0.8717], ["Ti", 0.8673, 0.904, 0.9346], ["O", 0.9558, 0.1732, 0.5541], ["O", 0.2056, 0.3063, 0.4779], ["O", 0.6596, 0.2425, 0.8817], ["La", 0.5138, 0.4823, 0.9327], ["O", 0.9617, 0.6536, 0.6969], ["O", 0.8894, 0.3897, 0.4559], ["O", 0.261, 0.9545, 0.9472], ["O", 0.8287, 0.7401, 0.4891], ["O", 0.0779, 0.5295, 0.8957], ["La", 0.7526, 0.329, 0.8301], ["O", 0.7586, 0.9739, 0.5992], ["O", 0.0593, 0.1453, 0.7638], ["Ti", 0.2236, 0.7314, 0.8051], ["La", 0.3355, 0.4444, 0.6341], ["La", 0.0715, 0.0088, 0.5781], ["O", 0.4115, 0.2962, 0.5978], ["O", 0.9768, 0.8309, 0.6124], ["O", 0.0641, 0.8543, 0.9005], ["O", 0.3324, 0.0262, 0.6919], ["O", 0.3084, 0.7878, 0.6726], ["La", 0.0146, 0.774, 0.7443], ["La", 0.1893, 0.3869, 0.7229], ["O", 0.5162, 0.8901, 0.758], ["La", 0.4976, 0.7387, 0.5015], ["O", 0.4029, 0.7392, 0.5525], ["La", 0.1263, 0.6695, 0.6553], ["O", 0.2027, 0.7307, 0.75], ["O", 0.0611, 0.4817, 0.7565], ["O", 0.9558, 0.3145, 0.9541], ["O", 0.7557, 0.7464, 0.6386], ["La", 0.7031, 0.8597, 0.7769], ["O", 0.9063, 0.9283, 0.7824], ["O", 0.4102, 0.1207, 0.8232], ["O", 0.0043, 0.8853, 0.5299], ["O", 0.6291, 0.4919, 0.8112], ["O", 0.5082, 0.9467, 0.62], ["O", 0.9639, 0.1047, 0.6309], ["Ti", 0.948, 0.0811, 0.7933], ["O", 0.7325, 0.8531, 0.7061], ["O", 0.2344, 0.6127, 0.8427], ["O", 0.6249, 0.8519, 0.548], ["O", 0.4086, 0.4859, 0.7624], ["O", 0.6082, 0.6259, 0.9777], ["O", 0.1628, 0.3532, 0.8342], ["O", 0.7297, 0.4255, 0.949], ["La", 0.1092, 0.0506, 0.9089], ["O", 0.7256, 0.6057, 0.5576], ["La", 0.8358, 0.8048, 0.556], ["O", 0.457, 0.3495, 0.685], ["O", 0.2849, 0.4844, 0.5275], ["La", 0.0296, 0.7744, 0.4777], ["O", 0.0258, 0.0552, 0.8388], ["O", 0.7137, 0.3283, 0.7158], ["O", 0.8294, 0.172, 0.8005], ["O", 0.4174, 0.8786, 0.455], ["O", 0.6, 0.1148, 0.7243], ["O", 0.3037, 0.5276, 0.941], ["O", 0.9295, 0.8421, 0.9769], ["La", 0.3211, 0.2933, 0.5359], ["Ti", 0.6117, 0.9655, 0.581], ["La", 0.6272, 0.7876, 0.8968], ["O", 0.2975, 0.2572, 0.7565], ["O", 0.2526, 0.5455, 0.6897], ["La", 0.0394, 0.4995, 0.8232], ["O", 0.7308, 0.2437, 0.4924], ["O", 0.0755, 0.1127, 0.4537], ["O", 0.5454, 0.7293, 0.6845], ["O", 0.5008, 0.5388, 0.6295], ["La", 0.4631, 0.1884, 0.8856], ["O", 0.5947, 0.0495, 0.4655], ["O", 0.2143, 0.1543, 0.5734], ["La", 0.889, 0.4666, 0.718], ["O", 0.6891, 0.189, 0.6507], ["O", 0.481, 0.991, 0.8978], ["O", 0.7914, 0.7096, 0.8184], ["O", 0.2042, 0.2716, 0.6542], ["Ti", 0.3926, 0.8979, 0.926], ["O", 0.383, 0.7185, 0.7966], ["O", 0.4771, 0.2373, 0.4996], ["La", 0.4401, 0.7241, 0.6137], ["La", 0.4262, 0.919, 0.822], ["La", 0.7904, 0.1808, 0.5894], ["La", 0.8021, 0.5521, 0.5023], ["Ti", 0.6013, 0.1583, 0.5021], ["O", 0.4791, 0.8155, 0.9592], ["O", 0.9475, 0.6319, 0.5473], ["O", 0.2599, 0.6215, 0.6093], ["Ti", 0.7386, 0.5878, 0.7924], ["O", 0.0821, 0.9128, 0.6962], ["O", 0.8538, 0.0919, 0.7077], ["O", 0.8258, 0.3702, 0.609], ["O", 0.2185, 0.873, 0.8224], ["O", 0.7389, 0.5467, 0.6737], ["Ti", 0.6958, 0.7032, 0.6858], ["O", 0.8283, 0.8017, 0.8963], ["O", 0.4508, 0.5559, 0.4721], ["O", 0.2277, 0.7114, 0.475], ["La", 0.4786, 0.3018, 0.7463], ["La", 0.2175, 0.1762, 0.8123], ["La", 0.3351, 0.1397, 0.6274], ["O", 0.0479, 0.5536, 0.4713], ["La", 0.0397, 0.3143, 0.6121], ["La", 0.3849, 0.6555, 0.7287], ["O", 0.4625, 0.2899, 0.9512]]}, "structure_after_r2scan": {"lattice_angstrom": [[11.782, 0.0, 0.0], [0.0, 11.782, 0.0], [0.0, 0.0, 34.364]], "sites_fractional": [["Ga", 0.9934, 0.0087, 0.4201], ["In", 0.2126, 0.2016, 0.4284], ["Ga", 0.9891, 0.4839, 0.422], ["In", 0.2866, 0.7828, 0.4244], ["Ga", 0.5009, 0.9814, 0.4293], ["In", 0.7702, 0.2742, 0.4326], ["Ga", 0.5482, 0.5467, 0.4312], ["In", 0.7708, 0.7696, 0.4323], ["As", 0.1211, 0.3651, 0.3837], ["As", 0.389, 0.1234, 0.3904], ["As", 0.1238, 0.8779, 0.3837], ["As", 0.3986, 0.6307, 0.3838], ["As", 0.6143, 0.3788, 0.3914], ["As", 0.877, 0.1392, 0.3832], ["As", 0.6228, 0.87, 0.3859], ["As", 0.8858, 0.6297, 0.3845], ["Ga", 0.9999, 0.252, 0.3407], ["In", 0.2578, 0.0054, 0.3425], ["Ga", 0.0039, 0.7495, 0.3427], ["In", 0.2546, 0.5033, 0.343], ["Ga", 0.5012, 0.2532, 0.3454], ["In", 0.7495, 0.001, 0.3431], ["Ga", 0.5059, 0.7543, 0.3411], ["In", 0.7485, 0.4998, 0.3445], ["As", 0.1151, 0.125, 0.3], ["As", 0.385, 0.375, 0.3], ["As", 0.1151, 0.625, 0.3], ["As", 0.385, 0.875, 0.3], ["As", 0.6151, 0.125, 0.3], ["As", 0.885, 0.375, 0.3], ["As", 0.6151, 0.625, 0.3], ["As", 0.885, 0.875, 0.3], ["Ga", 0.0, 0.0, 0.2571], ["In", 0.25, 0.25, 0.2571], ["Ga", 0.0, 0.5, 0.2571], ["In", 0.25, 0.75, 0.2571], ["Ga", 0.5, 0.0, 0.2571], ["In", 0.75, 0.25, 0.2571], ["Ga", 0.5, 0.5, 0.2571], ["In", 0.75, 0.75, 0.2571], ["As", 0.1151, 0.375, 0.2143], ["As", 0.385, 0.125, 0.2143], ["As", 0.1151, 0.875, 0.2143], ["As", 0.385, 0.625, 0.2143], ["As", 0.6151, 0.375, 0.2143], ["As", 0.885, 0.125, 0.2143], ["As", 0.6151, 0.875, 0.2143], ["As", 0.885, 0.625, 0.2143], ["Ga", 0.0, 0.25, 0.1714], ["In", 0.25, 0.0, 0.1714], ["Ga", 0.0, 0.75, 0.1714], ["In", 0.25, 0.5, 0.1714], ["Ga", 0.5, 0.25, 0.1714], ["In", 0.75, 0.0, 0.1714], ["Ga", 0.5, 0.75, 0.1714], ["In", 0.75, 0.5, 0.1714], ["As", 0.1151, 0.125, 0.1286], ["As", 0.385, 0.375, 0.1286], ["As", 0.1151, 0.625, 0.1286], ["As", 0.385, 0.875, 0.1286], ["As", 0.6151, 0.125, 0.1286], ["As", 0.885, 0.375, 0.1286], ["As", 0.6151, 0.625, 0.1286], ["As", 0.885, 0.875, 0.1286], ["Ga", 0.9963, 0.0024, 0.086], ["In", 0.2512, 0.2524, 0.0836], ["Ga", 0.0005, 0.4939, 0.0849], ["In", 0.2534, 0.7491, 0.0864], ["Ga", 0.496, 0.0006, 0.087], ["In", 0.7526, 0.2479, 0.0839], ["Ga", 0.494, 0.5012, 0.0863], ["In", 0.7589, 0.742, 0.0869], ["As", 0.1129, 0.3753, 0.0383], ["As", 0.3847, 0.1192, 0.0403], ["As", 0.1163, 0.8775, 0.0466], ["As", 0.3783, 0.6216, 0.0409], ["As", 0.5997, 0.3688, 0.0451], ["As", 0.882, 0.1168, 0.0396], ["As", 0.6121, 0.8656, 0.0499], ["As", 0.8801, 0.6102, 0.0407], ["Ga", 0.0079, 0.2347, 0.9961], ["In", 0.2177, 0.0237, 0.0021], ["Ga", 0.0079, 0.7445, 0.0073], ["In", 0.2178, 0.5313, 0.9959], ["Ga", 0.5152, 0.2276, 0.9976], ["In", 0.721, 0.9932, 0.0041], ["Ga", 0.5163, 0.7394, 0.0047], ["In", 0.707, 0.5126, 0.0029], ["Ti", 0.7165, 0.1667, 0.7035], ["La", 0.8886, 0.4747, 0.9258], ["O", 0.8275, 0.4433, 0.7841], ["O", 0.9011, 0.0478, 0.9241], ["La", 0.015, 0.2605, 0.5003], ["O", 0.643, 0.1451, 0.9846], ["La", 0.2092, 0.3956, 0.8862], ["O", 0.0654, 0.3912, 0.5458], ["O", 0.6811, 0.6335, 0.7481], ["La", 0.2565, 0.5066, 0.4651], ["O", 0.4032, 0.388, 0.8767], ["La", 0.1507, 0.581, 0.5579], ["O", 0.9118, 0.892, 0.44], ["O", 0.5506, 0.6008, 0.8875], ["O", 0.2214, 0.1948, 0.8807], ["O", 0.6745, 0.6149, 0.4511], ["La", 0.0461, 0.1461, 0.6945], ["O", 0.3519, 0.7665, 0.9043], ["O", 0.6099, 0.8466, 0.8391], ["La", 0.7597, 0.1967, 0.9334], ["O", 0.0551, 0.7037, 0.8202], ["La", 0.5168, 0.9418, 0.6973], ["O", 0.7199, 0.9328, 0.9472], ["O", 0.6284, 0.089, 0.5559], ["O", 0.2079, 0.9609, 0.6283], ["La", 0.9328, 0.8254, 0.8481], ["La", 0.613, 0.3818, 0.6503], ["La", 0.8482, 0.5702, 0.6186], ["O", 0.0215, 0.3333, 0.7056], ["La", 0.8744, 0.8898, 0.6601], ["O", 0.112, 0.1383, 0.9739], ["O", 0.103, 0.659, 0.9761], ["Ti", 0.2262, 0.9133, 0.6773], ["La", 0.1676, 0.6947, 0.9095], ["O", 0.0456, 0.5139, 0.6198], ["La", 0.4401, 0.5408, 0.8323], ["O", 0.8611, 0.3846, 0.8692], ["Ti", 0.8708, 0.8925, 0.9356], ["O", 0.9603, 0.177, 0.5571], ["O", 0.2122, 0.2987, 0.4782], ["O", 0.6443, 0.2152, 0.8807], ["La", 0.4961, 0.478, 0.9345], ["O", 0.9359, 0.6541, 0.6927], ["O", 0.8977, 0.3862, 0.4533], ["O", 0.2445, 0.9545, 0.9462], ["O", 0.8274, 0.743, 0.4891], ["O", 0.0497, 0.5337, 0.8938], ["La", 0.7386, 0.2937, 0.8282], ["O", 0.7603, 0.9539, 0.6026], ["O", 0.0567, 0.1061, 0.7628], ["Ti", 0.2266, 0.7209, 0.8137], ["La", 0.3222, 0.4328, 0.6424], ["La", 0.0795, 0.0152, 0.5773], ["O", 0.4087, 0.2943, 0.6002], ["O", 0.9666, 0.7766, 0.6156], ["O", 0.0269, 0.8584, 0.9074], ["O", 0.3242, 0.0221, 0.6934], ["O", 0.3066, 0.7835, 0.6753], ["La", 0.0125, 0.739, 0.7485], ["La", 0.1838, 0.4184, 0.7432], ["O", 0.5093, 0.8741, 0.7589], ["La", 0.4647, 0.7386, 0.5045], ["O", 0.3689, 0.7328, 0.5553], ["La", 0.1171, 0.6688, 0.657], ["O", 0.2034, 0.7232, 0.7591], ["O", 0.0259, 0.5375, 0.7583], ["O", 0.9333, 0.3028, 0.9551], ["O", 0.7364, 0.7362, 0.6395], ["La", 0.6945, 0.8286, 0.7775], ["O", 0.895, 0.898, 0.783], ["O", 0.3963, 0.1181, 0.8223], ["O", 0.9998, 0.8972, 0.5325], ["O", 0.6147, 0.4548, 0.8101], ["O", 0.5039, 0.9443, 0.6227], ["O", 0.9637, 0.0851, 0.6317], ["Ti", 0.9395, 0.0512, 0.7915], ["O", 0.7277, 0.837, 0.7086], ["O", 0.2415, 0.5951, 0.8491], ["O", 0.6073, 0.8335, 0.5534], ["O", 0.3853, 0.4791, 0.7649], ["O", 0.5986, 0.6335, 0.9767], ["O", 0.1381, 0.3635, 0.819], ["O", 0.7076, 0.4244, 0.9495], ["La", 0.0935, 0.0533, 0.9078], ["O", 0.7674, 0.599, 0.5593], ["La", 0.8396, 0.7969, 0.557], ["O", 0.4523, 0.3364, 0.6866], ["O", 0.2878, 0.4768, 0.5278], ["La", 0.0361, 0.7777, 0.4814], ["O", 0.0111, 0.0329, 0.8383], ["O", 0.7106, 0.318, 0.7143], ["O", 0.8204, 0.142, 0.7979], ["O", 0.408, 0.8781, 0.4534], ["O", 0.5912, 0.1083, 0.728], ["O", 0.2807, 0.5161, 0.9399], ["O", 0.9098, 0.841, 0.9828], ["La", 0.3406, 0.2873, 0.5357], ["Ti", 0.6121, 0.9524, 0.5846], ["La", 0.6163, 0.7813, 0.903], ["O", 0.2813, 0.2489, 0.7544], ["O", 0.2434, 0.5456, 0.6962], ["La", 0.9949, 0.5028, 0.8241], ["O", 0.7505, 0.2206, 0.4898], ["O", 0.0794, 0.1042, 0.4518], ["O", 0.5332, 0.7267, 0.6853], ["O", 0.4885, 0.5281, 0.6324], ["La", 0.4427, 0.1832, 0.886], ["O", 0.5945, 0.0337, 0.4674], ["O", 0.2293, 0.1441, 0.5674], ["La", 0.8772, 0.456, 0.7158], ["O", 0.6716, 0.1717, 0.6524], ["O", 0.4567, 0.9776, 0.8947], ["O", 0.8, 0.6639, 0.8171], ["O", 0.1898, 0.2495, 0.648], ["Ti", 0.3798, 0.8923, 0.9299], ["O", 0.3862, 0.7113, 0.8022], ["O", 0.5027, 0.2345, 0.5016], ["La", 0.4326, 0.7143, 0.6166], ["La", 0.4291, 0.9145, 0.8225], ["La", 0.7977, 0.1602, 0.5975], ["La", 0.8326, 0.5518, 0.5007], ["Ti", 0.6188, 0.1432, 0.5032], ["O", 0.4789, 0.8421, 0.9665], ["O", 0.9844, 0.6553, 0.5337], ["O", 0.2592, 0.6129, 0.6152], ["Ti", 0.7223, 0.5534, 0.7912], ["O", 0.0785, 0.8813, 0.6955], ["O", 0.8509, 0.0889, 0.7059], ["O", 0.8321, 0.3559, 0.6182], ["O", 0.2327, 0.8581, 0.8352], ["O", 0.7242, 0.5364, 0.6744], ["Ti", 0.6828, 0.693, 0.6864], ["O", 0.8145, 0.7804, 0.9013], ["O", 0.4502, 0.5568, 0.4719], ["O", 0.2393, 0.7099, 0.4772], ["La", 0.466, 0.2876, 0.7479], ["La", 0.2029, 0.1677, 0.8093], ["La", 0.3354, 0.131, 0.6264], ["O", 0.0543, 0.5611, 0.4622], ["La", 0.0371, 0.3182, 0.607], ["La", 0.3823, 0.6589, 0.7326], ["O", 0.4632, 0.28, 0.9513]]}, "definitions": "The barrier for holes is the channel's valence edge less the insulator's, and that for electrons is the insulator's conduction edge less the channel's. By our own rule, the glass's valence edge passes over one filled level for every 20 anions, which in oxides usually puts it 0.2 to 0.7 eV under the highest, and with nitrogen can put it further. Its conduction edge passes over up to as many empty levels that are spread over fewer than ten atoms.", "run_times": ["r²SCAN and HSE06 on the channel's crystal in our DFT code (8 atoms): 279 s on 16 vCPUs (AMD EPYC).", "melt, quench and vibrations of the glass with PET-MAD, 6 runs (91 atoms): 893 to 1,368 s each on 4 vCPUs (AMD EPYC, Intel Xeon).", "r²SCAN relaxation of the glass in our DFT code, 6 runs (91 atoms): 183 to 804 s each on 16 vCPUs (AMD EPYC, Intel Xeon).", "levels of the glass in our DFT code, once with HSE06 and twice with dielectric-dependent PBE0, 6 runs (91 atoms): 216 to 385 s each on 16 vCPUs (AMD EPYC).", "melt and quench of the insulator on the channel with PET-MAD, 10 runs (230 atoms): 538 to 1,530 s each on 16 vCPUs (AMD EPYC, Intel Xeon).", "r²SCAN relaxation of the stack in our DFT code, 10 runs (230 atoms): 314 to 923 s each on 16 vCPUs (AMD EPYC)."]}